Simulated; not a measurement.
{"series": "dissociative adsorption, as the site's atoms change (reaction: H₂O(g) → OH* + H*; crystal: Ge; face: (001)-2×1; cover of the other sites: none; site: the two atoms of one dimer)", "what_changes": "the site's atoms", "about": "These values are gathered from the members' own records, and the series may have further members that aren't given here. A pair of members is compared in the methods that have both. The methods disagree on it if two put it in opposite orders, each by more than any stated margin, and it's otherwise too close to tell if one is within that margin. Signs are counted likewise. A percentage is null where the mean size is within the margin. Agreement between methods doesn't show that they're right.", "quantities": [{"quantity": "the barrier from the lowest earlier minimum on the surface to the saddle, in eV", "methods_and_checks": ["Plane-wave PAW DFT on slabs in the DFT code, with no zero-point terms. A learned potential proposed the structures, r²SCAN+rVV10 converged them, and any other method is a single point on those. This sort of step missed our check against measurements. Against 3 measured activation energies of hydrides' and HCl's sticking on Si(001) and Ge(001), with zero-point terms added and the lowest of our mechanisms for each, r²SCAN+rVV10 was off by 0.33 eV on average (98% of their mean size), and too low in each. On the same structures the error was 0.26 eV (77%) in HSE06-D3(BJ), 0.21 eV (62%) in rev-vdW-DF2, 0.19 eV (57%) in RPBE. An apparent activation energy of sticking is only a rough measure of the saddle's energy from the gas. RPBE has no dispersion term, so can put a state that dispersion binds, as it does a large adsorbed molecule, far too high. The methods' agreement is therefore also counted without it."], "members": [{"member": "at the two atoms of one dimer (bare Ge and bare Ge)", "r²SCAN+rVV10": 0.79, "HSE06-D3(BJ)": 0.94, "rev-vdW-DF2": 0.83, "RPBE": 0.91}, {"member": "at the two atoms of one dimer (bare Ge and bare Sn)", "r²SCAN+rVV10": 1.18, "HSE06-D3(BJ)": 1.34, "rev-vdW-DF2": 1.21, "RPBE": 1.29}], "agreement": {"margin": 0.03, "all methods but RPBE": {"on_each_member's_sign": {"agree": 2, "disagree": 0}, "on_each_pair's_order": {"agree": 1, "disagree": 0}}, "all methods": {"on_each_member's_sign": {"agree": 2, "disagree": 0}, "on_each_pair's_order": {"agree": 1, "disagree": 0}}, "HSE06-D3(BJ) against r²SCAN+rVV10": {"on_each_member's_sign": {"agree": 2, "disagree": 0}, "on_each_pair's_order": {"agree": 1, "disagree": 0}, "mean_difference": 0.155, "mean_absolute_difference_as_percent_of_the_mean_size": 15.7, "mean_absolute_difference_in_changes_between_members_as_percent_of_their_mean_size": 2.6}, "rev-vdW-DF2 against r²SCAN+rVV10": {"on_each_member's_sign": {"agree": 2, "disagree": 0}, "on_each_pair's_order": {"agree": 1, "disagree": 0}, "mean_difference": 0.035, "mean_absolute_difference_as_percent_of_the_mean_size": 3.6, "mean_absolute_difference_in_changes_between_members_as_percent_of_their_mean_size": 2.6}, "RPBE against r²SCAN+rVV10": {"on_each_member's_sign": {"agree": 2, "disagree": 0}, "on_each_pair's_order": {"agree": 1, "disagree": 0}, "mean_difference": 0.115, "mean_absolute_difference_as_percent_of_the_mean_size": 11.7, "mean_absolute_difference_in_changes_between_members_as_percent_of_their_mean_size": 2.6}}}, {"quantity": "the largest rise on the whole way from the reactants to the products, any desorption included, in eV", "methods_and_checks": ["Plane-wave PAW DFT on slabs in the DFT code, with no zero-point terms. A learned potential proposed the structures, r²SCAN+rVV10 converged them, and any other method is a single point on those. This sort of step missed our check against measurements. Against 3 measured activation energies of hydrides' and HCl's sticking on Si(001) and Ge(001), with zero-point terms added and the lowest of our mechanisms for each, r²SCAN+rVV10 was off by 0.33 eV on average (98% of their mean size), and too low in each. On the same structures the error was 0.26 eV (77%) in HSE06-D3(BJ), 0.21 eV (62%) in rev-vdW-DF2, 0.19 eV (57%) in RPBE. An apparent activation energy of sticking is only a rough measure of the saddle's energy from the gas. RPBE has no dispersion term, so can put a state that dispersion binds, as it does a large adsorbed molecule, far too high. The methods' agreement is therefore also counted without it."], "members": [{"member": "at the two atoms of one dimer (bare Ge and bare Ge)", "r²SCAN+rVV10": 0.79, "HSE06-D3(BJ)": 0.94, "rev-vdW-DF2": 0.83, "RPBE": 0.91}, {"member": "at the two atoms of one dimer (bare Ge and bare Sn)", "r²SCAN+rVV10": 1.18, "HSE06-D3(BJ)": 1.34, "rev-vdW-DF2": 1.21, "RPBE": 1.29}], "agreement": {"margin": 0.03, "all methods but RPBE": {"on_each_member's_sign": {"agree": 2, "disagree": 0}, "on_each_pair's_order": {"agree": 1, "disagree": 0}}, "all methods": {"on_each_member's_sign": {"agree": 2, "disagree": 0}, "on_each_pair's_order": {"agree": 1, "disagree": 0}}, "HSE06-D3(BJ) against r²SCAN+rVV10": {"on_each_member's_sign": {"agree": 2, "disagree": 0}, "on_each_pair's_order": {"agree": 1, "disagree": 0}, "mean_difference": 0.155, "mean_absolute_difference_as_percent_of_the_mean_size": 15.7, "mean_absolute_difference_in_changes_between_members_as_percent_of_their_mean_size": 2.6}, "rev-vdW-DF2 against r²SCAN+rVV10": {"on_each_member's_sign": {"agree": 2, "disagree": 0}, "on_each_pair's_order": {"agree": 1, "disagree": 0}, "mean_difference": 0.035, "mean_absolute_difference_as_percent_of_the_mean_size": 3.6, "mean_absolute_difference_in_changes_between_members_as_percent_of_their_mean_size": 2.6}, "RPBE against r²SCAN+rVV10": {"on_each_member's_sign": {"agree": 2, "disagree": 0}, "on_each_pair's_order": {"agree": 1, "disagree": 0}, "mean_difference": 0.115, "mean_absolute_difference_as_percent_of_the_mean_size": 11.7, "mean_absolute_difference_in_changes_between_members_as_percent_of_their_mean_size": 2.6}}}, {"quantity": "the saddle's energy from the gas, in eV", "methods_and_checks": ["Plane-wave PAW DFT on slabs in the DFT code, with no zero-point terms. A learned potential proposed the structures, r²SCAN+rVV10 converged them, and any other method is a single point on those. This sort of step missed our check against measurements. Against 3 measured activation energies of hydrides' and HCl's sticking on Si(001) and Ge(001), with zero-point terms added and the lowest of our mechanisms for each, r²SCAN+rVV10 was off by 0.33 eV on average (98% of their mean size), and too low in each. On the same structures the error was 0.26 eV (77%) in HSE06-D3(BJ), 0.21 eV (62%) in rev-vdW-DF2, 0.19 eV (57%) in RPBE. An apparent activation energy of sticking is only a rough measure of the saddle's energy from the gas. RPBE has no dispersion term, so can put a state that dispersion binds, as it does a large adsorbed molecule, far too high. The methods' agreement is therefore also counted without it."], "members": [{"member": "at the two atoms of one dimer (bare Ge and bare Ge)", "r²SCAN+rVV10": 0.14, "HSE06-D3(BJ)": 0.37, "rev-vdW-DF2": 0.35, "RPBE": 0.72}, {"member": "at the two atoms of one dimer (bare Ge and bare Sn)", "r²SCAN+rVV10": 0.51, "HSE06-D3(BJ)": 0.74, "rev-vdW-DF2": 0.7, "RPBE": 1.08}], "agreement": {"margin": 0.03, "all methods but RPBE": {"on_each_member's_sign": {"agree": 2, "disagree": 0}, "on_each_pair's_order": {"agree": 1, "disagree": 0}}, "all methods": {"on_each_member's_sign": {"agree": 2, "disagree": 0}, "on_each_pair's_order": {"agree": 1, "disagree": 0}}, "HSE06-D3(BJ) against r²SCAN+rVV10": {"on_each_member's_sign": {"agree": 2, "disagree": 0}, "on_each_pair's_order": {"agree": 1, "disagree": 0}, "mean_difference": 0.23, "mean_absolute_difference_as_percent_of_the_mean_size": 70.8, "mean_absolute_difference_in_changes_between_members_as_percent_of_their_mean_size": 0.0}, "rev-vdW-DF2 against r²SCAN+rVV10": {"on_each_member's_sign": {"agree": 2, "disagree": 0}, "on_each_pair's_order": {"agree": 1, "disagree": 0}, "mean_difference": 0.2, "mean_absolute_difference_as_percent_of_the_mean_size": 61.5, "mean_absolute_difference_in_changes_between_members_as_percent_of_their_mean_size": 5.4}, "RPBE against r²SCAN+rVV10": {"on_each_member's_sign": {"agree": 2, "disagree": 0}, "on_each_pair's_order": {"agree": 1, "disagree": 0}, "mean_difference": 0.575, "mean_absolute_difference_as_percent_of_the_mean_size": 176.9, "mean_absolute_difference_in_changes_between_members_as_percent_of_their_mean_size": 2.7}}}, {"quantity": "the adsorption energy, in eV", "methods_and_checks": ["Plane-wave PAW DFT on slabs in the DFT code, with no zero-point terms. A learned potential proposed the structures, r²SCAN+rVV10 converged them, and any other method is a single point on those. This sort of step missed our check against measurements. Against 3 measured activation energies of hydrides' and HCl's sticking on Si(001) and Ge(001), with zero-point terms added and the lowest of our mechanisms for each, r²SCAN+rVV10 was off by 0.33 eV on average (98% of their mean size), and too low in each. On the same structures the error was 0.26 eV (77%) in HSE06-D3(BJ), 0.21 eV (62%) in rev-vdW-DF2, 0.19 eV (57%) in RPBE. An apparent activation energy of sticking is only a rough measure of the saddle's energy from the gas. RPBE has no dispersion term, so can put a state that dispersion binds, as it does a large adsorbed molecule, far too high. The methods' agreement is therefore also counted without it."], "members": [{"member": "at the two atoms of one dimer (bare Ge and bare Ge)", "r²SCAN+rVV10": -0.65, "HSE06-D3(BJ)": -0.57, "rev-vdW-DF2": -0.48, "RPBE": -0.19}, {"member": "at the two atoms of one dimer (bare Ge and bare Sn)", "r²SCAN+rVV10": -0.68, "HSE06-D3(BJ)": -0.6, "rev-vdW-DF2": -0.51, "RPBE": -0.21}], "agreement": {"margin": 0.03, "all methods but RPBE": {"on_each_member's_sign": {"agree": 2, "disagree": 0}, "on_each_pair's_order": {"agree": 0, "disagree": 0, "too_close_to_tell": 1}}, "all methods": {"on_each_member's_sign": {"agree": 2, "disagree": 0}, "on_each_pair's_order": {"agree": 0, "disagree": 0, "too_close_to_tell": 1}}, "HSE06-D3(BJ) against r²SCAN+rVV10": {"on_each_member's_sign": {"agree": 2, "disagree": 0}, "on_each_pair's_order": {"agree": 0, "disagree": 0, "too_close_to_tell": 1}, "mean_difference": 0.08, "mean_absolute_difference_as_percent_of_the_mean_size": 12.0, "mean_absolute_difference_in_changes_between_members_as_percent_of_their_mean_size": 0.0}, "rev-vdW-DF2 against r²SCAN+rVV10": {"on_each_member's_sign": {"agree": 2, "disagree": 0}, "on_each_pair's_order": {"agree": 0, "disagree": 0, "too_close_to_tell": 1}, "mean_difference": 0.17, "mean_absolute_difference_as_percent_of_the_mean_size": 25.6, "mean_absolute_difference_in_changes_between_members_as_percent_of_their_mean_size": 0.0}, "RPBE against r²SCAN+rVV10": {"on_each_member's_sign": {"agree": 2, "disagree": 0}, "on_each_pair's_order": {"agree": 0, "disagree": 0, "too_close_to_tell": 1}, "mean_difference": 0.465, "mean_absolute_difference_as_percent_of_the_mean_size": 69.9, "mean_absolute_difference_in_changes_between_members_as_percent_of_their_mean_size": 33.3}}}, {"quantity": "the reaction energy, in eV", "methods_and_checks": ["Plane-wave PAW DFT on slabs in the DFT code, with no zero-point terms. A learned potential proposed the structures, r²SCAN+rVV10 converged them, and any other method is a single point on those. This sort of step missed our check against measurements. Against 3 measured activation energies of hydrides' and HCl's sticking on Si(001) and Ge(001), with zero-point terms added and the lowest of our mechanisms for each, r²SCAN+rVV10 was off by 0.33 eV on average (98% of their mean size), and too low in each. On the same structures the error was 0.26 eV (77%) in HSE06-D3(BJ), 0.21 eV (62%) in rev-vdW-DF2, 0.19 eV (57%) in RPBE. An apparent activation energy of sticking is only a rough measure of the saddle's energy from the gas. RPBE has no dispersion term, so can put a state that dispersion binds, as it does a large adsorbed molecule, far too high. The methods' agreement is therefore also counted without it."], "members": [{"member": "at the two atoms of one dimer (bare Ge and bare Ge)", "r²SCAN+rVV10": -1.27, "HSE06-D3(BJ)": -1.1, "rev-vdW-DF2": -0.89, "RPBE": -0.62}, {"member": "at the two atoms of one dimer (bare Ge and bare Sn)", "r²SCAN+rVV10": -0.87, "HSE06-D3(BJ)": -0.72, "rev-vdW-DF2": -0.52, "RPBE": -0.24}], "agreement": {"margin": 0.03, "all methods but RPBE": {"on_each_member's_sign": {"agree": 2, "disagree": 0}, "on_each_pair's_order": {"agree": 1, "disagree": 0}}, "all methods": {"on_each_member's_sign": {"agree": 2, "disagree": 0}, "on_each_pair's_order": {"agree": 1, "disagree": 0}}, "HSE06-D3(BJ) against r²SCAN+rVV10": {"on_each_member's_sign": {"agree": 2, "disagree": 0}, "on_each_pair's_order": {"agree": 1, "disagree": 0}, "mean_difference": 0.16, "mean_absolute_difference_as_percent_of_the_mean_size": 15.0, "mean_absolute_difference_in_changes_between_members_as_percent_of_their_mean_size": 5.0}, "rev-vdW-DF2 against r²SCAN+rVV10": {"on_each_member's_sign": {"agree": 2, "disagree": 0}, "on_each_pair's_order": {"agree": 1, "disagree": 0}, "mean_difference": 0.365, "mean_absolute_difference_as_percent_of_the_mean_size": 34.1, "mean_absolute_difference_in_changes_between_members_as_percent_of_their_mean_size": 7.5}, "RPBE against r²SCAN+rVV10": {"on_each_member's_sign": {"agree": 2, "disagree": 0}, "on_each_pair's_order": {"agree": 1, "disagree": 0}, "mean_difference": 0.64, "mean_absolute_difference_as_percent_of_the_mean_size": 59.8, "mean_absolute_difference_in_changes_between_members_as_percent_of_their_mean_size": 5.0}}}]}